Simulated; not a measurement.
{"formula": "LaRuGe", "space_group": "P4/nmm", "property": "phonon spectrum", "method": {"name": "harmonic phonons by finite displacements in r²SCAN", "program": "The DFT code for the forces and phonopy 4.13 for the interpolation, with our own scripts for the force constants and sums", "known_error": "In our tests on crystals that r²SCAN makes metals without moments, the entropy at 298 K was typically 2% from the measured one and at worst 13% too low (13 crystals), the highest optical frequency at Γ, without any longitudinal shift, typically 4% and at worst 14% (14), and the zone's boundary wasn't tested."}, "notes": ["The force constants are from frozen waves at 8 distinct wavevectors, on a superlattice that is at least 12 Å across.", "The electrons are smeared by 0.15 eV, which weakens any anomaly that comes from the Fermi surface.", "The sums over the modes are given whether or not the crystal survives to each temperature, and leave out anharmonicity, thermal expansion and the electrons' part.", "The k-points can move a metal's low modes far: in our tests a denser mesh raised one by half in one metal, and made a large imaginary one real in another.", "An instability that the Fermi surface causes between the calculated wavevectors could be missed, as could a weak one to a uniform strain.", "The Debye temperature is that of a Debye spectrum with the same mean frequency, and can lie far from the usual one, which rests on the sound waves.", "The dispersion's lines are in the reciprocal axes of the conventional cell, and run from Γ up to the wave that doubles the primitive cell. A point with * is interpolated, which is least sure for the lowest branches, and can make a real mode imaginary."], "structure": {"origin_choice": 2, "cell": {"a": 4.338, "c": 7.078}, "sites": [["La", "2c", 0.25, 0.25, 0.3073], ["Ru", "2a", 0.75, 0.25, 0], ["Ge", "2c", 0.25, 0.25, 0.8193]], "relaxed_in": "r²SCAN", "starting_structure": "a calculated one from the Materials Project"}, "values": {"has_imaginary_modes": false, "highest_frequency_cm-1": 246, "optical_frequencies_at_gamma_cm-1": [93, 93, 117, 117, 123, 128, 154, 154, 164, 202, 218, 223, 223, 244, 244], "frequencies_at_zone_boundary_cm-1": {"Z": [27, 27, 45, 78, 78, 109, 113, 113, 123, 150, 150, 165, 196, 216, 223, 223, 246, 246], "M": [67, 67, 93, 93, 95, 95, 96, 96, 123, 123, 159, 159, 212, 212, 221, 221, 236, 236], "X": [70, 70, 92, 92, 93, 93, 108, 108, 129, 129, 158, 158, 215, 215, 220, 220, 226, 226], "R": [77, 77, 92, 92, 94, 94, 118, 118, 124, 124, 158, 158, 214, 214, 220, 220, 228, 228], "A": [79, 79, 90, 90, 90, 90, 98, 98, 120, 120, 158, 158, 212, 212, 219, 219, 237, 237]}, "dispersion_cm-1": {"(ζ, 0, 0)": {"ζ = 0": [0, 0, 0, 93, 93, 117, 117, 123, 128, 154, 154, 164, 202, 218, 223, 223, 244, 244], "ζ = 1/8*": [16, 31, 39, 89, 94, 117, 117, 123, 127, 152, 153, 161, 198, 218, 223, 224, 242, 243], "ζ = 1/4*": [30, 59, 71, 84, 96, 109, 117, 121, 122, 147, 154, 158, 195, 219, 221, 224, 236, 239], "ζ = 3/8*": [47, 82, 86, 89, 95, 96, 108, 115, 120, 140, 155, 160, 202, 218, 219, 225, 230, 231], "ζ = 1/2": [70, 70, 92, 92, 93, 93, 108, 108, 129, 129, 158, 158, 215, 215, 220, 220, 226, 226]}, "(ζ, ζ, 0)": {"ζ = 0": [0, 0, 0, 93, 93, 117, 117, 123, 128, 154, 154, 164, 202, 218, 223, 223, 244, 244], "ζ = 1/8*": [23, 33, 59, 89, 94, 114, 116, 124, 126, 147, 158, 158, 196, 218, 223, 224, 238, 244], "ζ = 1/4": [47, 58, 85, 86, 94, 108, 108, 111, 132, 138, 149, 167, 198, 219, 220, 221, 223, 242], "ζ = 3/8*": [66, 73, 76, 86, 94, 100, 100, 106, 128, 130, 153, 166, 208, 211, 219, 222, 228, 238], "ζ = 1/2": [67, 67, 93, 93, 95, 95, 96, 96, 123, 123, 159, 159, 212, 212, 221, 221, 236, 236]}, "(0, 0, ζ)": {"ζ = 0": [0, 0, 0, 93, 93, 117, 117, 123, 128, 154, 154, 164, 202, 218, 223, 223, 244, 244], "ζ = 1/8*": [8, 8, 16, 91, 91, 117, 117, 122, 127, 153, 153, 164, 201, 218, 223, 223, 245, 245], "ζ = 1/4*": [17, 17, 30, 86, 86, 115, 115, 117, 126, 152, 152, 165, 199, 217, 223, 223, 245, 245], "ζ = 3/8*": [24, 24, 41, 81, 81, 112, 113, 113, 123, 151, 151, 165, 197, 217, 223, 223, 246, 246], "ζ = 1/2": [27, 27, 45, 78, 78, 109, 113, 113, 123, 150, 150, 165, 196, 216, 223, 223, 246, 246]}}, "density_of_states": {"bin_width_cm-1": 20, "percent_of_modes": [0, 2, 3, 7, 19, 13, 9, 10, 3, 2, 13, 16, 2]}, "mean_frequency_cm-1": 145, "mean_frequency_by_element_cm-1": {"La": 97, "Ru": 160, "Ge": 177}, "debye_temperature_of_the_mean_frequency_K": 278, "widest_gap_cm-1": 22, "branch_groups": [{"branches": 12, "range_cm-1": [0, 168], "kinetic_energy_percent": {"La": 49, "Ru": 32, "Ge": 20}}, {"branches": 6, "range_cm-1": [190, 246], "kinetic_energy_percent": {"Ge": 61, "Ru": 36}}], "zero_point_energy_meV_per_atom": 26.9, "vibrational_free_energy_meV_per_atom": {"50 K": 26, "100 K": 21, "200 K": -1, "298 K": -34, "600 K": -179, "1000 K": -432}, "vibrational_entropy_J_per_K_mol_atoms": {"50 K": 4.6, "100 K": 13.7, "200 K": 27.8, "298 K": 37.1, "600 K": 54.1, "1000 K": 66.7}, "isochoric_heat_capacity_J_per_K_mol_atoms": {"50 K": 8.9, "100 K": 17.4, "200 K": 22.5, "298 K": 23.8, "600 K": 24.7, "1000 K": 24.8}, "isochoric_specific_heat_at_298_K_J_per_g_K": 0.228, "mean_on_site_force_constant_N_per_m": {"La": 84, "Ru": 173, "Ge": 149}, "rms_displacement_along_one_axis_at_298_K_Å": {"La": 0.092, "Ru": 0.084, "Ge": 0.088}, "rms_displacement_along_one_axis_at_0_K_Å": {"La": 0.037, "Ru": 0.036, "Ge": 0.04}, "rms_displacement_by_axis_at_298_K_Å": {"La": {"c": 0.094, "perpendicular to c": 0.091}, "Ru": {"c": 0.107, "perpendicular to c": 0.07}, "Ge": {"c": 0.104, "perpendicular to c": 0.079}}}, "ground_state": {"method": "r²SCAN", "program": "dft", "energy_above_hull_meV_per_atom": 0, "magnetic_order": "none"}, "notes_on_the_results": {"notes": ["The zone's boundary is listed only where a wave doubles the cell. The softest mode there has 38% of its kinetic energy on La, 38% on Ru and 24% on Ge, and moves the atoms mostly perpendicular to c."]}, "run_times": {"this_property": ["r²SCAN single point (6 atoms, 768 k-points): 12 s on 4 vCPUs (AMD EPYC).", "r²SCAN single point, 25 runs: from 16 s (6 atoms, 768 k-points) to 3.2 min (24 atoms, 192 k-points) on 16 vCPUs, summing to 24 min.", "phonopy, phonon spectrum and thermal properties from given force constants (6 atoms): 2 s on 4 vCPUs (AMD EPYC).", "phonopy, phonon density of states from given force constants (6 atoms): 1 s on 4 vCPUs (AMD EPYC).", "phonopy, phonon dispersion from given force constants (6 atoms): 1 s on 4 vCPUs (AMD EPYC).", "Together these used 6.3 vCPU-hours."]}}